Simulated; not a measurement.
{"formula": "Ni5RhCu2", "space_group": "Immm", "property": "plasma frequency and Fermi velocity", "method": {"name": "r²SCAN", "program": "The DFT code and BoltzTraP2 26.3.1", "known_error": "In our tests on 28 metals, its plasma frequencies missed the measured ones by 13% in the median and were mostly too high, most of all in the magnets Fe and FeSn, at 1.7 and 2.6 times the measured."}, "notes": ["BoltzTraP2 interpolated the bands from 6859 irreducible k-points. The sums over the Fermi surface are at 300 K, without spin–orbit coupling. The plasma frequency is Drude's, unscreened. All electrons are taken to have one mean free path λ, which isn't calculated. Correlations that make electrons heavier are left out.", "These are the figures of the magnetic order that is given, and can change much with that order.", "The remaining notes are on the crystal's structure and ground state.", "r²SCAN can give a metal moments that are too large, or that the real one lacks, and can choose the wrong order."], "values": {"plasma_frequency_eV": 5.39, "rms_fermi_velocity_1e5_m_per_s": 3.61, "resistivity_times_mean_free_path_1e-16_ohm_m2": 7.41, "lowest_plasma_frequency_eV": 5.33, "highest_plasma_frequency_eV": 5.5, "resistivity_times_mean_free_path_along_best_axis_1e-16_ohm_m2": 6.89, "resistivity_times_mean_free_path_along_worst_axis_1e-16_ohm_m2": 7.78, "spin_polarisation_of_current_percent": 22}, "structure": {"cell": {"a": 5.015, "b": 5.044, "c": 7.109}, "sites": [["Ni", "2a", 0, 0, 0], ["Ni", "8k", 0.25, 0.25, 0.25], ["Rh", "2b", 0, 0.5, 0.5], ["Cu", "2c", 0.5, 0.5, 0], ["Cu", "2d", 0.5, 0, 0.5]], "relaxed_in": "r²SCAN", "starting_structure": "a calculated one from the Alexandria database"}, "ground_state": {"method": "r²SCAN", "program": "dft", "energy_above_hull_meV_per_atom": 49, "magnetic_order": "ferromagnetic"}, "notes_on_the_results": {"notes": ["The plasma frequency is 5.50 eV along a, 5.34 along b and 5.33 along c, with a root mean square of 5.39.", "The resistivity times λ is 6.89 × 10⁻¹⁶ Ω m² along a, 7.62 along c and 7.78 along b, with a harmonic mean of 7.41.", "The mean plasma frequency is 4.21 eV for the majority spin and 3.37 eV for the minority spin, which add in squares. In these sums the two spins have 0.17 and 0.79 states per eV and atom, with root-mean-square velocities of 6.71 and 2.48 × 10⁵ m/s. With one relaxation time, the current's spin polarisation is 22%, in favour of the majority spin."]}, "run_times": {"this_property": ["r²SCAN single point with band energies, 29 runs (8 atoms, 10×10×10 k-mesh, spin-polarised): from 23 s (bands at 458 k-points) to 42 s (bands at 457 k-points) on 16 vCPUs (AMD EPYC), summing to 15 min.", "BoltzTraP2, band interpolation and Boltzmann transport, 4 runs (8 atoms, 24 bands): from 24 s (865 irreducible k-points) to 59 s (2,471 irreducible k-points) on 4 vCPUs (AMD EPYC), summing to 2.3 min.", "BoltzTraP2, band interpolation and Boltzmann transport (8 atoms, 24 bands, 6,859 irreducible k-points): 3.5 min on 32 vCPUs (AMD EPYC).", "Together these used 6.0 vCPU-hours."]}}